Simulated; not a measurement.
{"title": "A matched pair for the selective deposition of HfO₂: Hf(MeCp)₂Me(OMe), with no inhibitor, on Cu(111) and on fluorinated Al₂O₃", "precursor": "Hf(MeCp)₂Me(OMe) [methoxo(methyl)bis(methylcyclopentadienyl)hafnium]", "series": ["Selective deposition: each precursor, with no inhibitor, on two surfaces. The first is bare Cu(111), and the second is amorphous Al₂O₃ with 7.2 F per nm²", "Selective deposition: Hf(MeCp)₂Me(OMe) [methoxo(methyl)bis(methylcyclopentadienyl)hafnium], with no inhibitor, on two surfaces. The first is bare Cu(111), and the second is each member in turn"], "method": "Plane-wave PAW DFT, on periodic slabs. Learned potentials quenched any glass and proposed the poses and paths, and r²SCAN+rVV10 refined the lowest, so it gives the structures, bond lengths and charges. The other functionals' energies are single points on those structures, with hybrids only where the slab has a gap. A lower pose or path may exist, and only a few sorts of first reaction were searched.", "known_errors": "Such calculations failed our test of whether they predict a measured selectivity. A kinetic rule, which we fixed beforehand, turned their energies into a call of growth on one surface, on the other, or with no selectivity. It was right for 22 of 50 published cases (44%), where always saying “no selectivity” is right for 25. Of the 25 selective cases it got 6 and had 3 backwards, and it called 9 of the other 25 selective. Where all the functionals agreed it was right for 19 of 38. On 24 further cases it got 11, as does that same guess. This tests the slabs, the energies and that rule together, and says nothing of any one energy's accuracy. The simpler comparisons of rates that are given here weren't tested themselves, and neither they nor the methods' agreement should be read as a forecast of whether or where a film grows. Each surface is one small, ideal patch, which is taken to stay as it is. A rate is that of the most reactive site that was found, however scarce, so a face with few such sites can seem as reactive as one with many. Steps, grain boundaries, dirt, later reactions, the precursor's decomposition in the gas and the growth of nuclei are left out, so a ratio of first steps' rates isn't a film's selectivity. This method's transition states missed our check against measurements: r²SCAN+rVV10 put 18 of 19, mostly of small molecules on silicon and metals, lower against the gas than experiments do, and was off by 0.38 eV on average (76% of their mean size, or 3.7 decades in a rate at 250 °C), and rev-vdW-DF2 by 0.30 eV (59%). A second check judged r²SCAN+rVV10's mean errors by pass marks that we fixed beforehand. Its measurements are mostly of small molecules, and its desorptions mostly of weakly bound ones, near 200 K. The 55 free-energy barriers to desorption from metals were 22% off, mostly too high, which passes, but is no better than guessing one value for all (rev-vdW-DF2 was 30% off, mostly too low, and misses). Without Au and Ag r²SCAN+rVV10's error is 32%, which would miss. The 31 on bare oxides and graphite were 18% off, which passes (rev-vdW-DF2 was 29% off, and misses). The 20 prefactors of desorption were 1.5 decades off, mostly too high, which only just passes, but is no better than guessing one value for all. The 16 free-energy barriers to a first reaction on metals were 26% off, mostly too low, which misses (rev-vdW-DF2 was 26% off, mostly too low, and misses). The 14 free-energy barriers to a layer's decomposition on metals were 51% off, mostly too high, which misses, and is no better than guessing one value for all (rev-vdW-DF2 was 50% off, and misses). The worst was four times too high, in a perfect layer that left its fragments no free site, and 3 more layers gave no value. The 10 chances that a precursor reacts at a collision were 4.2 decades off, too high in 8, which misses, and is no better than guessing one value for all (rev-vdW-DF2 was 4.0 decades off, too high in 8, and misses). About half of those references are our estimates from the dose that saturates a face, whereas the calculation is for its best site. The 12 chances that H₂ or CH₄ reacts at a collision with a metal were 1.6 decades off, too high in 12, which passes (rev-vdW-DF2 was 1.0 decades off, too high in 10, and passes). The 43 full layers' densities were 27% off, which misses. On metals the outcome was right for 42 of 43 molecules that react on heating, and 18 of 27 that leave whole, which misses. Another 5 of its slowest cases hadn't ended. No rate was checked for a precursor of Mo, Ru or Hf, on a native oxide, or for any precursor on a layer. The fluorinated Al₂O₃ slab isn't in its lowest form. The values here count from the slab as it was prepared, unless they say otherwise.", "definitions": "Energies are electronic ones, in eV, with no zero-point term. A binding energy, a top and a reaction energy count from the surface and the molecule apart, and are negative where they lie lower. A reaction's top is its highest saddle, or what stands in for one, and its products may lie higher still. Its barrier is that top above the whole molecule's bound state, as it's given. No barrier was searched between that state and the gas or a path's start, so the desorption barrier is taken as the binding's size. A reaction's values are those of the site where its path was followed, and its product may lie lower at another. A table of the fastest reaction's rates takes each method's own fastest at each temperature. A star marks what is bound to the surface, and ·H a molecule or ligand that has taken up a hydrogen.", "rates": {"about": "Rates are by transition-state theory, from each named method's energies on r²SCAN+rVV10's structures, with a value for each temperature. The spread is the range of the methods' logarithms. rev-vdW-DF2 and optB88-vdW are close kin, so their agreement shows little. Gases are ideal, with their translation, rigid rotation, symmetry number and spin. Calculated vibrations are r²SCAN+rVV10's harmonic ones, of the whole molecule and of the surface's light atoms that it engages. A small imaginary one counts as real, and any under 50 cm⁻¹ is raised to that. Estimated vibrations come from a rule of ours, which turns a gas's rigid motions into soft vibrations and is fitted to calculated ones, so their prefactors are only typical ones. On 919 calculated states, most of them outside that fit, it misses the free energy's thermal part by 12% on average (about 13-fold in a rate at 280 °C), and by far more with bulky ligands, so it's shifted to match a like calculated state where there is one. Every site is taken to cover 0.2 nm², to match the calculated one, to ignore its neighbours and to trap each molecule that strikes it while it's empty. Desorption follows from that by detailed balance. “At once” marks a constant over kT/h, about 10¹³ s⁻¹, where this theory fails and no spread is given. A reaction's rate is how fast an unreacted site is converted for good, if that were its only reaction. A product can fall back until its by-product leaves, or until a further step uses it up, which is assumed to take a second. Only the time that a site spends unreacted is counted, so a rate can exceed that step's. An H atom that splits off an arriving molecule on a metal is assumed not to return. The rate includes the wait for a molecule, so it can't exceed the collisions, and methods that all reach that limit may still differ on the barrier. Tunnelling, other conformers and a weakly bound molecule's free gliding are left out, so the spread isn't the whole error. These are single steps on an ideal face, and not rates of growth.", "celsius": [150, 250, 350], "pressures_Pa": {"precursor": 10}}, "surfaces": {"Cu(111)": {"is": "bare Cu(111)", "work_function_eV": {"r²SCAN+rVV10": 4.94}}, "fluorinated Al₂O₃": {"is": "amorphous Al₂O₃ with 7.2 F per nm²", "note": "This is one patch of 1.1 nm² of one glass, whose sites differ from each other and from other patches'.", "slab's_band_edges_from_the_vacuum_eV": {"r²SCAN+rVV10": {"highest_filled": -8.39, "lowest_empty": -3.87}, "HSE06-D3(BJ)": {"highest_filled": -9.28, "lowest_empty": -3.72}}}}, "precursor_on_the_clean_surfaces": {"Cu(111)": {"cell": "1.48 nm², 108 atoms before the gas, 3×3 k-points and 540 eV", "whole_molecule": {"held_by": "no bond or hydrogen bond, going by distances", "shortest_distances_Å": {"its H to the face's Cu": 1.98}, "bader_charge_of_the_bound_molecule_e": 0.03, "binding_energy_eV": {"r²SCAN+rVV10": -1.19, "rev-vdW-DF2": -0.87, "optB88-vdW": -1.08, "spread": "0.32 eV (27%)"}, "vibrations": "calculated", "desorption": {"log10_prefactor_per_second_at_250_C": 18.1, "log10_rate_constant_per_second": {"r²SCAN+rVV10": [4.6, 7.2, 9.0], "rev-vdW-DF2": [8.3, 10.2, 11.5], "optB88-vdW": [5.9, 8.3, 9.8], "spread": [3.7, 3.0, 2.5]}}}, "fastest_reaction_by_r²SCAN+rVV10_at_250_C": {"equation": "Hf(MeCp)₂Me(OMe) → C₁₄H₁₉HfO* + H*, by C–H scission", "doubts": ["Some of these results are doubtful; see the notes after them."], "sort": "scission of one of its C–H bonds", "lengths_at_its_top_Å": {"C–H, parting": 1.7}, "bader_charge_of_the_gas's_atoms_at_its_end_e": -0.62, "barrier_eV": {"r²SCAN+rVV10": 1.13, "rev-vdW-DF2": 1.34, "optB88-vdW": 1.42, "spread": "0.29 eV (26%)"}, "reaction_energy_eV": {"r²SCAN+rVV10": -1.23, "rev-vdW-DF2": -0.53, "optB88-vdW": -0.6, "spread": "0.70 eV (57%)"}, "vibrations": "calculated", "log10_prefactor_per_second_at_250_C": 10.9, "notes_on_the_results": {"doubts": ["By r²SCAN+rVV10 at 250 °C its H could return within a second, so its rate holds only if that H is carried off.", "Its reaction energy is that of a lower form of the product, to which no way was calculated."]}}, "log10_rate_of_the_fastest_reaction_per_site_per_second": {"r²SCAN+rVV10": [-1.3, -1.9, -2.1], "rev-vdW-DF2": [-7.6, -6.8, -6.2], "optB88-vdW": [-6.1, -5.6, -5.2], "spread": [6.3, 4.9, 4.1]}, "other_reactions": [{"equation": "Hf(MeCp)₂Me(OMe) → Hf(MeCp)₂(OMe)* + Me*", "doubts": ["Some of these results are doubtful; see the notes after them."], "r²SCAN+rVV10": {"reaction_energy_eV": -1.2}, "notes_on_the_results": {"doubts": ["Its top is a constrained structure, and no saddle.", "At 250 °C its product mostly falls back."]}}]}, "fluorinated Al₂O₃": {"cell": "2.22 nm², 206 atoms before the gas, 1×1 k-points and 570 eV", "whole_molecule": {"held_by": "1 bond between its O and the face's Al", "shortest_distances_Å": {"its O to the face's Al": 1.84}, "its_most_stretched_bond": "Hf–O, by 12%", "bader_charge_of_the_bound_molecule_e": 0.06, "binding_energy_eV": {"r²SCAN+rVV10": -2.22, "rev-vdW-DF2": -1.99, "optB88-vdW": -2.35, "HSE06-D3(BJ)": -2.33, "ωB97M-V": -2.38, "spread": "0.39 eV (18%)"}, "vibrations": "calculated", "desorption": {"log10_prefactor_per_second_at_250_C": 20.6, "log10_rate_constant_per_second": {"r²SCAN+rVV10": [-4.0, 0.7, 3.9], "rev-vdW-DF2": [-1.3, 2.9, 5.8], "optB88-vdW": [-5.5, -0.5, 2.9], "HSE06-D3(BJ)": [-5.2, -0.3, 3.1], "ωB97M-V": [-5.9, -0.8, 2.6], "spread": [4.6, 3.7, 3.2]}}}, "fastest_reaction_by_r²SCAN+rVV10_at_250_C": {"equation": "F* + Hf(MeCp)₂Me(OMe) → OMe* + Hf(MeCp)₂MeF", "doubts": ["Some of these results are doubtful; see the notes after them."], "sort": "a swap of its OMe for the face's F", "lengths_at_its_top_Å": {"Hf–O, parting": 3.07, "Hf–F, forming": 2.06, "O–Al, forming": 1.74}, "barrier_eV": {"r²SCAN+rVV10": 1.17, "rev-vdW-DF2": 1.21, "optB88-vdW": 1.26, "HSE06-D3(BJ)": 1.24, "ωB97M-V": 1.24, "spread": "0.09 eV (8%)"}, "reaction_energy_with_the_by_product_in_the_gas_eV": {"r²SCAN+rVV10": -0.06, "rev-vdW-DF2": -0.02, "optB88-vdW": -0.06, "HSE06-D3(BJ)": -0.07, "ωB97M-V": -0.07, "spread": "0.05 eV"}, "desorption_barrier_of_the_by_product_eV": {"r²SCAN+rVV10": 1.32, "rev-vdW-DF2": 1.08, "optB88-vdW": 1.37, "HSE06-D3(BJ)": 1.39, "ωB97M-V": 1.42, "spread": "0.34 eV (26%)"}, "vibrations": "calculated", "log10_prefactor_per_second_at_250_C": 12.1, "notes_on_the_results": {"doubts": ["One of its bonds parts where no saddle was located, so its saddle is that of another stage."]}}, "log10_rate_of_the_fastest_reaction_per_site_per_second": {"r²SCAN+rVV10": [-3.4, 0.8, 2.5], "rev-vdW-DF2": [-2.1, 0.6, 0.7], "optB88-vdW": [-4.9, -0.2, 2.0], "HSE06-D3(BJ)": [-4.4, 0.0, 2.2], "ωB97M-V": [-5.1, -0.3, 2.2], "spread": [3.0, 1.1, 1.8]}, "other_reactions": [{"equation": "F* + Hf(MeCp)₂Me(OMe) → Me* + Hf(MeCp)₂F(OMe)", "doubts": ["Some of these results are doubtful; see the notes after them."], "r²SCAN+rVV10": {"reaction_energy_with_the_by_product_in_the_gas_eV": -0.01}, "notes_on_the_results": {"doubts": ["Another proposed path, which might be lower, came to nothing in DFT.", "Its top has no imaginary vibration among the atoms that were moved, so it's very flat, or needs more of the face to move.", "A path with a saddle 0.13 eV lower was passed over, for its poorer product or its other stages."]}}, {"equation": "Hf(MeCp)₂Me(OMe) → Hf(MeCp)₂(OMe)* + Me*", "doubts": ["Its top is the highest structure on the lowest way through all that DFT's search calculated, and may be no true saddle.", "Some of these results are doubtful; see the notes after them."], "r²SCAN+rVV10": {"reaction_energy_eV": -1.34}, "notes_on_the_results": {"doubts": ["At 250 °C its product mostly falls back.", "A stretch of that way, between two like minima, has no located saddle, and a higher one may lie there."]}}]}}, "comparison": {"about": "These are calculated steps on ideal slabs, and no forecast of whether or where a film grows, even where the methods agree. A rule that we built on such steps called 22 of 50 published cases of selective deposition rightly (44%), where always saying “no selectivity” gets 25. What follows comes from the same states as the rates above. The precursor's uptake is how often an empty site gains it for at least a second. Where the bound molecule stays that long, every collision is assumed to count, less any that a calculated saddle before that state turns back. Otherwise it's the collisions times the chance of its likeliest reaction that leaves its central atom there. It has a range where a product can fall back or carry that atom off, or where the whole molecule, if it ignored its neighbours, would fill most sites but leaves within a second, as the further step that uses that state up takes a second or no time. Where r²SCAN+rVV10 has a by-product leave within that second, its calculated exit is the further step, and gives no range.", "log10_of_the_precursor's_uptake_on_Cu(111)_over_that_on_fluorinated Al₂O₃": {"r²SCAN+rVV10": ["-5.3 to -0.1", "-5.9 to 7.7", "-6.1 to 8.7"], "rev-vdW-DF2": ["-11.7 to -3.4", "-10.9 to 5.9", "-7.0 to 7.1"], "optB88-vdW": ["-10.3 to -2.1", "-9.7 to -3.1", "-9.3 to 5.1"], "spread": [6.4, 10.8, 3.6]}, "at_250_C": "By r²SCAN+rVV10, on Cu(111) the precursor is taken up by reacting (Hf(MeCp)₂Me(OMe) → C₁₄H₁₉HfO* + H*, by C–H scission), at about 10^-2 s⁻¹, or at very roughly 10^3 s⁻¹ if the product of another path (Hf(MeCp)₂Me(OMe) → Hf(MeCp)₂(OMe)* + Me*), which can fall back, is used up at once. On Cu(111) that holds only if the H that it loses doesn't return. On fluorinated Al₂O₃ the precursor is taken up by reacting (Hf(MeCp)₂Me(OMe) → Hf(MeCp)₂(OMe)* + Me*), at very roughly 10^-5 s⁻¹, or at about 10^4 s⁻¹ if the whole molecule, which fills most sites but leaves within a second, is used up at once. On fluorinated Al₂O₃ that uptake is an empty site's, but most sites hold the whole molecule, and so react at about 10^-8 s⁻¹. On fluorinated Al₂O₃ the top is approximate, so the rate is rough. On fluorinated Al₂O₃ part of that reaction's way has no calculated top, so the rate may be too high. On fluorinated Al₂O₃ the precursor also reacts and leaves again (F* + Hf(MeCp)₂Me(OMe) → OMe* + Hf(MeCp)₂MeF), at about 10^1 s⁻¹, which doesn't deposit its central atom but changes the face. On fluorinated Al₂O₃ the precursor also reacts and leaves again (F* + Hf(MeCp)₂Me(OMe) → Me* + Hf(MeCp)₂F(OMe)), at about 10^-3 s⁻¹, which doesn't deposit its central atom but changes the face. Its calculated uptake is left undecided between the two by r²SCAN+rVV10 and rev-vdW-DF2, but at least tenfold faster on fluorinated Al₂O₃ by optB88-vdW."}, "run_times": {"about": "Measured hours of all the calculations that this pair draws on, most of which other records share. A card is a GPU.", "programs": ["dft", "dft", "PET-MAD-S 1.6.0", "dft-python", "simple-dftd3 1.7"], "r²SCAN+rVV10": {"core_hours": 2372.8}, "rev-vdW-DF2": {"core_hours": 95.46}, "optB88-vdW": {"core_hours": 85.48}, "HSE06-D3(BJ)": {"core_hours": 97.01}, "ωB97M-V": {"core_hours": 475.56}, "searches, and other runs": {"core_hours": 412.18, "card_hours": 0.19}}}